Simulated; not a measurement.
{"formula": "Sc4PdPt3", "space_group": "P4/mmm", "property": "optical response and colour of a metal", "method": {"name": "r²SCAN", "program": "dft", "known_error": "In our tests on 21 metals, its reflectance near 633 nm missed the measured one by 4 percentage points in the median, but by 19 to 28 in copper, TiN and AuAl₂, and in an earlier test by 38 in VN."}, "notes": ["The spectrum is that of independent particles, without local fields or spin–orbit coupling. The free electrons' damping isn't calculated, but taken as 0.1 eV. The transitions between bands are smeared by 0.1 eV, and their lifetimes, which would smooth peaks and dips, are left out.", "A reflectance is a flat surface's at normal incidence, and the colour is that of its mirror reflection in daylight. They and ε are means over polarisations. The film is free-standing and has that mean ε, and the sunlight is AM1.5G. The sphere is far smaller than the wavelength, and a value for a range is a mean over photon energy. The dip is the lowest clear local minimum from 390 to 750 nm, and its place is only rough.", "The lowest plasmon is taken as the first energy at which ε₁ rises through zero with an ε₂ under 2, or under 5 if that zero is sharp. The strongest peak of energy loss can lie far higher. Over 8 eV ε₁ often grazes zero, so the plasmon can be many eV wide, and another zero could have counted. Its energy hasn't been tested against measurement."], "values": {"unscreened_plasma_energy_of_free_electrons_eV": 6.48, "polarisation_of_plasmon_and_onset": "none, as they are those of the mean ε", "lowest_plasmon_eV": 11.91, "interband_onset_eV": null, "reflectance_percent": {"450 nm": 17, "550 nm": 52, "633 nm": 60, "650 nm": 63}, "permittivity_at_633_nm": {"ε1": -5.6, "ε2": 6.4}, "dip_in_reflectance": {"wavelength_nm": 440, "reflectance_percent": 16}, "interband_ε2": {"0.5 eV": 33, "0.75 eV": 12, "1 eV": 9.6, "1.25 eV": 9.4, "1.5 eV": 7.4, "2 eV": 6.0, "3 eV": 3.0, "5 eV": 19}, "plasmonic_quality_−ε1/ε2_at_633_nm": 0.87, "colour_CIELAB": {"L*": 76, "a*": -5, "b*": 40, "C*": 40}, "sunlight_absorbed_by_an_opaque_piece_percent": 35, "daylight_through_a_10_nm_film_percent": 55, "width_of_hyperbolic_range_eV": 0.0, "absorption_of_a_small_sphere_in_water_um2_per_um3": {"400 to 700 nm": 33, "700 to 1350 nm": 5.4}, "mean_interband_ε2_from_800_to_2500_nm": 12}, "structure": {"cell": {"a": 4.638, "c": 6.594}, "sites": [["Sc", "4i", 0, 0.5, 0.2512], ["Pd", "1a", 0, 0, 0], ["Pt", "1b", 0, 0, 0.5], ["Pt", "1c", 0.5, 0.5, 0], ["Pt", "1d", 0.5, 0.5, 0.5]], "relaxed_in": "r²SCAN", "starting_structure": "a calculated one from the Alexandria database"}, "ground_state": {"method": "r²SCAN", "program": "dft", "energy_above_hull_meV_per_atom": 7, "magnetic_order": "none"}, "notes_on_the_results": {"notes": ["The free electrons' plasma energy is 6.48 eV (6.4 across c and 6.6 along c). The mean ε₁ first rises through zero at 2.62 eV, but with an ε₂ of 3.3 that is too damped to count as a plasmon. With such a loss a zero counts only if its width is under a fifth of its energy, and this one's width is 0.58 eV. The lowest zero that is sharp, or has little loss, is the plasmon at 11.91 eV.", "Up to 8 eV, the mean ε₂ of the transitions between bands has a local peak of 21 at 4.8 eV. It is already over 1 at 0.3 eV, the lowest energy that is looked at, so no onset is given. A clear window, in which it stays under 1 just above the plasmon, is looked for only where the plasmon lies under 5 eV.", "Between 0.5 and 5 eV, a small sphere of it in water absorbs with its most prominent peak at 2.44 eV, where its cross-section for each volume is 56 μm² per μm³ and ε is −2.2 + 4.2i. The sphere's plasmon needs ε₁ near −3.5 and a small ε₂."]}, "run_times": {"this_property": ["r²SCAN single point with independent-particle optics (8 atoms, 400 k-points, 100-point k-mesh for the optics, 143 bands, k·p interpolation between the k-points): 85 s on 4 vCPUs (AMD EPYC)."]}}